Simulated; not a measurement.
{"formula": "LaCu2AlSn", "space_group": "P4/nmm", "property": "optical response and colour of a metal", "method": {"name": "r²SCAN", "program": "dft", "known_error": "In our tests on 21 metals, its reflectance near 633 nm missed the measured one by 4 percentage points in the median, but by 19 to 28 in copper, TiN and AuAl₂, and in an earlier test by 38 in VN."}, "notes": ["The spectrum is that of independent particles, without local fields or spin–orbit coupling. The free electrons' damping isn't calculated, but taken as 0.1 eV. The transitions between bands are smeared by 0.1 eV, and their lifetimes, which would smooth peaks and dips, are left out.", "A reflectance is a flat surface's at normal incidence, and the colour is that of its mirror reflection in daylight. They and ε are means over polarisations. The film is free-standing and has that mean ε, and the sunlight is AM1.5G. The sphere is far smaller than the wavelength, and a value for a range is a mean over photon energy.", "r²SCAN puts the filled d bands of Cu too high, so any transitions from them begin too low, in a true metal by some tenths of an eV. r²SCAN misplaces the f levels of La, so the transitions from or to them are unreliable.", "The lowest plasmon is taken as the first energy at which ε₁ rises through zero with an ε₂ under 2, or under 5 if that zero is sharp. The strongest peak of energy loss can lie far higher. Over 8 eV ε₁ often grazes zero, so the plasmon can be many eV wide, and another zero could have counted. Its energy hasn't been tested against measurement."], "values": {"unscreened_plasma_energy_of_free_electrons_eV": 4.75, "least_unscreened_plasma_energy_over_polarisations_eV": 4.21, "polarisation_of_plasmon_and_onset": "across c", "lowest_plasmon_eV": 13.35, "interband_onset_eV": null, "reflectance_percent": {"450 nm": 47, "550 nm": 46, "633 nm": 48, "650 nm": 49}, "permittivity_at_633_nm": {"ε1": -0.16, "ε2": 14}, "interband_ε2": {"0.5 eV": 63, "0.75 eV": 27, "1 eV": 20, "1.25 eV": 18, "1.5 eV": 16, "2 eV": 14, "3 eV": 12, "5 eV": 9.8}, "plasmonic_quality_−ε1/ε2_at_633_nm": 0.01, "colour_CIELAB": {"L*": 74, "a*": 1, "b*": -1, "C*": 1}, "sunlight_absorbed_by_an_opaque_piece_percent": 43, "daylight_through_a_10_nm_film_percent": 31, "width_of_hyperbolic_range_eV": 0.0, "absorption_of_a_small_sphere_in_water_um2_per_um3": {"400 to 700 nm": 18, "700 to 1350 nm": 7.7}, "mean_interband_ε2_from_800_to_2500_nm": 24}, "structure": {"origin_choice": 2, "cell": {"a": 4.367, "c": 10.48}, "sites": [["La", "2c", 0.25, 0.25, 0.253], ["Cu", "2a", 0.75, 0.25, 0], ["Cu", "2c", 0.25, 0.25, 0.6174], ["Al", "2b", 0.75, 0.25, 0.5], ["Sn", "2c", 0.25, 0.25, 0.8644]], "relaxed_in": "r²SCAN", "starting_structure": "a calculated one from the Open Quantum Materials Database"}, "ground_state": {"method": "r²SCAN", "program": "dft", "energy_above_hull_meV_per_atom": 41, "magnetic_order": "none"}, "notes_on_the_results": {"notes": ["The free electrons' plasma energy is 4.75 eV (5.0 across c and 4.2 along c). The plasmon is given for light polarised across c, where the crystal conducts best. That polarisation's ε₁ first rises through zero at 1.86 eV, but with an ε₂ of 15 that is too damped to count as a plasmon. The lowest zero that is sharp, or has little loss, is the plasmon at 13.35 eV.", "For light polarised across c, the ε₂ of the transitions between bands is already over 1 at 0.3 eV, the lowest energy that is looked at, so no onset is given. A clear window, in which it stays under 1 just above the plasmon, is looked for only where the plasmon lies under 5 eV.", "At 633 nm, by axis, ε is 0.44 + 15i across c and −1.4 + 13i along c.", "The absorption of a small sphere of it in water has no strong, clear peak between 0.5 and 5 eV, but rises to 53 μm² per μm³ by 5 eV. The sphere's plasmon needs ε₁ near −3.5 and a small ε₂.", "From 3.69 eV to 4.62 eV, ε₁ is negative for one polarisation and positive for another, and that is the widest of several such stretches. But to count as hyperbolic it has to be larger in size than ε₂ in both, and no such range is 0.05 eV wide. Within that stretch it comes nearest at 4.13 eV, where ε is 1.0 + 8.9i across c and −0.99 + 8.9i along c."]}, "run_times": {"this_property": ["r²SCAN single point with independent-particle optics (10 atoms, 294 k-points, 147-point k-mesh for the optics, 150 bands, k·p interpolation between the k-points): 55 s on 4 vCPUs (AMD EPYC)."]}}